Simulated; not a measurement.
{"material": "amorphous Si₄O₅N₂", "defect": "C in place of N", "method": "These results are calculated by density functional theory, in the hybrid HSE06 unless a key names another functional. The film is modelled by 6 periodic cells, with no surface, which were chosen from 32 for a low energy, a wide gap and few dangling bonds. First learned NEP potentials quenched them from the melt at about 4 K/ps and a chosen density, with springs against gas molecules, and the learned PET-MAD-S 1.6 annealed those. r²SCAN then aged each by keeping whichever of over 100 local disturbances lowered it, and r²SCAN+rVV10 relaxed it to zero stress. Plain r²SCAN then relaxed its atoms once more. Each site is a random N atom of a cell. The film only relaxes about the defect, and isn't melted or annealed with it, so an impurity that was there during growth may be bonded otherwise. Our plane-wave PAW DFT code relaxed each charge at fixed volume and spin, first in r²SCAN (500 eV) from distorted starts and from the neighbouring charges' structures, and then in HSE06 (450 eV) from the best of those, at the k-point (¼, ¼, ¼), with Γ too for the band edges. Spin–orbit coupling and zero-point motion are left out. Charged cells have Kumagai and Oba's correction, and vertical levels that of Gake et al., both in our own code, with the film's dielectric constants from perturbation theory in r²SCAN, at Γ in one to three of its cells.", "known_error": "In our tests, mostly on vacancies, H and main-group guests in oxides and nitrides, a site's thermodynamic level in HSE06 moved by 0.05 eV in VASP at the same structures (root mean square), by 0.2 in a cell four times as large, and by 0.2 with 60% more starts, which moved a mean of six sites by 0.1. Most hardly moved, and a few by 1 eV or more. Those starts moved HSE06's vertical levels by 0.4 eV, and formation energies in both HSE06 and r²SCAN by 0.2, apart from two sites in Si₃N₄. Where we compared them, HSE06's gaps of such cells lay from about 1.5 eV under measured ones (SiO₂ and AlN) to about 1 over (Nb₂O₅), so whether a level near an edge is in a real film's gap isn't settled.", "check_against_measurements": "We found no measured level of an identified defect in an amorphous nitride. In HSE06, eleven vertical levels in amorphous oxides were 0.9 eV from measured absorption, photoemission and detrapping energies (root mean square), which misses our bar of 0.6, though an absorption also has the attraction that these leave out. The error in a change was 1.2 eV, against 2.1 for predicting none. HSE06's thermodynamic levels in two silicate glasses failed against redox potentials in melts: under 80% of pairs were in order, and changes were worse than predicting none. A melt compensates each charge and these cells don't, and the errors follow the defect's charge, by about 1 eV for each unit.", "warnings": ["Some of these results are doubtful; see the notes after them."], "definitions": "A level is the Fermi level at which two relaxed charges are equal in energy, whatever barrier lies between them. A vertical level keeps the atoms of its first charge, and has no attraction between electron and hole. Each method's edges are its own highest filled and lowest empty levels of the same cell with nothing added. They can be tail states, and they and the film's own traps can lie on the miscoordinated atoms that a fast quench leaves. U is the level at which a charge gains an electron less that at which it loses one. It is given only at sites where every carrier is on or beside the defect, so its mean needn't be the difference of the mean levels. A carrier counts as spread if under about half of it lies in a sphere of 15 atoms' volume. So small a cell can't hold a shallow, hydrogen-like state. A state with no unpaired electron is spin-restricted. Each method has its own state of each charge, which is the lowest that it found, except that one with a spread carrier has to be 0.7 eV lower to count, and one with a carrier trapped elsewhere 0.5 eV. Charges that weren't tried can be lower, as the film itself can trap further carriers. A bond is any contact within 0.45 Å of the covalent radii's sum that no third atom bridges at over 80°. Formation energies have the Fermi level at the method's own valence edge, and exchange atoms with graphite and N₂ molecules. They leave out what the glass itself gained, where undoing the defect shows a gain. An atom's spin or share is that in its Voronoi cell.", "charges_tried": ["+2", "+1", "0", "−1"], "site": "5 of 6", "place_angstrom": [7.2, 0.73, 1.1], "bonds_of_the_N_that_was_there_in_r2scan": "Si at 1.72, Si at 1.72, Si at 1.73 Å", "the_host_cells_atoms_by_number_of_bonds_in_r2scan": {"N": {"2": 1, "3": 19}, "O": {"2": 49, "3": 1}, "Si": {"4": 40}}, "structure_before_relaxing_made_from_the_r2scan_host": {"lattice_angstrom": [[11.436, -0.091, 0.064], [-0.092, 11.406, 0.148], [0.065, 0.148, 11.152]], "positions_angstrom": {"N1": [10.45, 8.49, 7.92], "N2": [9.74, 11.21, 1.17], "N3": [2.96, 6.52, 1.05], "N4": [5.6, 7.33, 1.32], "N5": [2.16, 5.39, 9.82], "N6": [3.51, 3.82, 0.92], "N7": [4.33, 5.38, 3.16], "N8": [11.22, 1.05, 9.98], "N9": [2.45, 9.31, 1.1], "N10": [0.33, 5.61, 5.06], "N11": [7.03, 7.51, 9.93], "N12": [4.31, 1.19, 1.29], "N13": [8.2, 6.93, 7.5], "N14": [5.28, 9.98, 1.99], "N15": [6.26, 11.31, 6.02], "N16": [2.19, 2.65, 9.19], "N17": [9.1, 6.66, 4.91], "N18": [1.09, 6.95, 7.54], "N19": [9.8, 6.37, 9.81], "O20": [4.19, 5.6, 5.84], "O21": [6.23, 3.07, 0.58], "O22": [2.22, 8.06, 9.94], "O23": [4.86, 5.73, 10.52], "O24": [0.94, 4.33, 7.57], "O25": [7.29, 8.11, 3.23], "O26": [6.69, 2.39, 7.07], "O27": [11.41, 8.08, 5.4], "O28": [8.11, 5.45, 2.86], "O29": [5.93, 6.0, 7.82], "O30": [3.61, 6.83, 8.09], "O31": [10.62, 11.05, 7.28], "O32": [7.74, 1.95, 4.75], "O33": [1.38, 9.65, 6.94], "O34": [5.77, 0.77, 3.4], "O35": [5.89, 3.79, 4.95], "O36": [8.21, 4.31, 6.11], "O37": [3.22, 10.98, 3.24], "O38": [0.96, 0.05, 1.4], "O39": [11.27, 3.72, 9.96], "O40": [10.38, 4.05, 3.48], "O41": [2.35, 0.18, 10.29], "O42": [8.47, 3.08, 1.95], "O43": [10.83, 7.11, 2.96], "O44": [11.01, 2.24, 1.1], "O45": [3.73, 8.16, 3.11], "O46": [1.71, 4.38, 3.02], "O47": [0.44, 7.33, 0.61], "O48": [10.23, 5.76, 7.17], "O49": [0.22, 10.03, 10.8], "O50": [4.71, 2.51, 9.94], "O51": [1.6, 0.58, 7.84], "O52": [6.08, 8.7, 7.55], "O53": [3.87, 2.71, 3.37], "O54": [4.31, 1.54, 7.54], "O55": [10.2, 5.16, 1.26], "O56": [7.99, 11.05, 3.52], "O57": [0.58, 2.87, 4.9], "O58": [8.27, 10.01, 7.29], "O59": [7.67, 9.54, 1.24], "O60": [1.11, 0.33, 5.26], "O61": [4.05, 4.14, 7.96], "O62": [9.16, 7.47, 0.86], "O63": [9.38, 10.39, 9.61], "O64": [6.46, 6.28, 4.73], "O65": [7.49, 5.68, 11.44], "O66": [6.15, 11.28, 8.44], "O67": [10.83, 0.9, 3.4], "O68": [8.9, 2.52, 10.7], "O69": [1.83, 1.58, 3.05], "Si70": [0.71, 1.43, 4.19], "Si71": [5.82, 1.01, 7.18], "Si72": [3.29, 4.06, 2.65], "Si73": [7.16, 3.13, 5.7], "Si74": [1.98, 7.77, 0.42], "Si75": [6.14, 6.56, 11.08], "Si76": [6.46, 8.71, 1.93], "Si77": [10.53, 6.76, 1.38], "Si78": [0.43, 4.24, 4.03], "Si79": [8.2, 10.95, 1.85], "Si80": [5.21, 5.24, 4.64], "Si81": [10.77, 6.86, 4.54], "Si82": [9.67, 10.0, 8.05], "Si83": [0.43, 5.59, 6.76], "Si84": [7.76, 6.69, 3.84], "Si85": [3.83, 2.69, 8.61], "Si86": [10.4, 10.98, 10.72], "Si87": [9.7, 7.01, 8.34], "Si88": [2.21, 6.85, 8.86], "Si89": [10.54, 2.49, 10.7], "Si90": [0.77, 11.15, 6.87], "Si91": [4.67, 2.62, 0.38], "Si92": [5.69, 0.29, 1.81], "Si93": [3.62, 9.64, 2.38], "Si94": [8.71, 5.83, 6.33], "Si95": [0.4, 8.38, 6.9], "Si96": [3.38, 1.22, 2.77], "Si97": [1.27, 4.06, 9.17], "Si98": [7.68, 2.35, 0.74], "Si99": [6.68, 10.19, 7.3], "Si100": [4.44, 5.62, 7.44], "Si101": [7.05, 0.5, 4.37], "Si102": [8.53, 6.79, 10.74], "Si103": [6.75, 7.35, 8.24], "Si104": [4.18, 6.84, 2.22], "Si105": [1.48, 10.52, 0.4], "Si106": [1.43, 1.13, 9.33], "Si107": [9.27, 4.42, 2.36], "Si108": [3.35, 5.38, 11.11], "Si109": [11.04, 0.76, 1.8], "C110": [7.2, 0.73, 1.1]}}, "gap_in_hse06_ev": 5.08, "gap_in_r2scan_ev": 4.14, "levels": [{"charges": "+2/+1", "above_valence_edge_in_hse06_ev": -0.02, "below_conduction_edge_in_hse06_ev": 5.1, "above_valence_edge_in_r2scan_ev": -1.15, "notes_on_hse06": ["Here it lies below the valence edge, so charge +2 is at best metastable.", "Here a carrier lies mainly on the film's atoms beyond the defect's first neighbours at charge +2, in a trap that the film has anyway or that the defect made."]}, {"charges": "+1/0", "above_valence_edge_in_hse06_ev": -0.1, "below_conduction_edge_in_hse06_ev": 5.19, "above_valence_edge_in_r2scan_ev": -0.31, "notes_on_hse06": ["Here it lies below the valence edge, so charge +1 is at best metastable."]}, {"charges": "0/−1", "above_valence_edge_in_hse06_ev": 2.11, "below_conduction_edge_in_hse06_ev": 2.97, "above_valence_edge_in_r2scan_ev": 1.51}, {"charges": "+2/0", "above_valence_edge_in_hse06_ev": -0.06, "below_conduction_edge_in_hse06_ev": 5.14, "above_valence_edge_in_r2scan_ev": -0.73, "notes_on_hse06": ["Here it lies below the valence edge, so charge +2 is at best metastable.", "Here a carrier lies mainly on the film's atoms beyond the defect's first neighbours at charge +2, in a trap that the film has anyway or that the defect made."]}], "vertical_levels": [{"from_charge": "+1", "to_charge": "0", "above_valence_edge_in_hse06_ev": 4.44, "below_conduction_edge_in_hse06_ev": 0.64}, {"from_charge": "0", "to_charge": "−1", "above_valence_edge_in_hse06_ev": 3.33, "below_conduction_edge_in_hse06_ev": 1.76}, {"from_charge": "−1", "to_charge": "0", "above_valence_edge_in_hse06_ev": 0.91, "below_conduction_edge_in_hse06_ev": 4.18}], "u_by_charge_in_hse06_ev": {"0": 2.22}, "states_in_hse06": [{"charge": "+2", "unpaired_electrons": 1, "carriers": "some trapped elsewhere in the film", "formation_energy_in_r2scan_ev": 5.29, "correction_included_in_hse06_ev": 1.17, "bonds_of_the_added_C": "O at 1.64, Si at 1.79, Si at 1.85, Si at 1.88 Å", "new_bonds_between_anions": ["O34–C110 at 1.64 Å"], "atoms_with_most_spin": [{"atom": "N19", "spin": 0.81, "from_the_added_atom_angstrom": 6.6, "bonds": "Si at 1.67, Si at 1.70 Å"}], "other_minima": [{"uncorrected_energy_over_this_in_hse06_ev": 0.95, "unpaired_electrons": 3}, {"uncorrected_energy_over_this_in_hse06_ev": 1.0, "unpaired_electrons": 3}], "unpaired_electrons_tried_in_either_method": [1, 3], "starts": {"HSE06": 4, "r²SCAN": 15}, "largest_force_ev_per_angstrom": 0.016, "relaxed_positions_of_atoms_that_moved_over_0.15_angstrom": {"N15": [6.25, 11.34, 5.86], "O20": [4.27, 5.44, 5.84], "O28": [8.18, 5.65, 2.81], "O32": [7.96, 1.92, 4.78], "O34": [6.4, 0.96, 2.96], "O35": [6.03, 3.73, 4.81], "O40": [10.42, 4.19, 3.45], "O42": [8.46, 3.27, 1.99], "O56": [8.22, 10.87, 3.68], "O62": [9.26, 7.58, 0.69], "O66": [6.11, 11.26, 8.29], "Si79": [8.3, 10.83, 2.01], "Si92": [5.56, 0.16, 1.63], "Si98": [7.69, 2.48, 0.82], "Si101": [7.31, 0.48, 4.36], "Si107": [9.3, 4.57, 2.36], "C110": [7.23, 0.81, 1.55]}}, {"charge": "+1", "unpaired_electrons": 0, "carriers": "on or beside the defect", "formation_energy_in_r2scan_ev": 4.14, "correction_included_in_hse06_ev": 0.37, "bonds_of_the_added_C": "O at 1.64, Si at 1.79, Si at 1.84, Si at 1.88 Å", "new_bonds_between_anions": ["O34–C110 at 1.64 Å"], "other_minima": [{"uncorrected_energy_over_this_in_hse06_ev": -0.35, "unpaired_electrons": 2, "carriers": "some trapped elsewhere in the film"}], "unpaired_electrons_tried_in_either_method": [0, 2], "starts": {"HSE06": 3, "r²SCAN": 13}, "largest_force_ev_per_angstrom": 0.017, "relaxed_positions_of_atoms_that_moved_over_0.15_angstrom": {"N15": [6.25, 11.35, 5.86], "O20": [4.26, 5.46, 5.84], "O32": [7.94, 1.94, 4.78], "O34": [6.39, 0.95, 2.95], "O35": [6.02, 3.74, 4.82], "O42": [8.47, 3.23, 2.0], "O56": [8.22, 10.88, 3.68], "Si79": [8.31, 10.83, 2.0], "Si92": [5.57, 0.15, 1.62], "Si101": [7.31, 0.49, 4.36], "C110": [7.22, 0.81, 1.54]}}, {"charge": "0", "unpaired_electrons": 1, "carriers": "on or beside the defect", "lowest_of_the_charges_tried_at_fermi_levels": "below 2.11 eV", "formation_energy_in_r2scan_ev": 3.83, "bonds_of_the_added_C": "Si at 1.80, Si at 1.81, Si at 1.82 Å", "atoms_with_most_spin": [{"atom": "C110", "spin": 0.8}], "unpaired_electrons_tried_in_either_method": [1], "starts": {"HSE06": 2, "r²SCAN": 12}, "largest_force_ev_per_angstrom": 0.013}, {"charge": "−1", "unpaired_electrons": 0, "lowest_of_the_charges_tried_at_fermi_levels": "above 2.11 eV", "formation_energy_in_r2scan_ev": 5.34, "correction_included_in_hse06_ev": 0.35, "bonds_of_the_added_C": "Si at 1.74, Si at 1.74, Si at 1.75 Å", "unpaired_electrons_tried_in_either_method": [0], "starts": {"HSE06": 1, "r²SCAN": 6}, "largest_force_ev_per_angstrom": 0.019, "relaxed_positions_of_atoms_that_moved_over_0.15_angstrom": {"C110": [7.18, 0.72, 0.94]}}], "notes_on_the_results": {"warnings": ["HSE06 often shares a hole between two O in silica, as at five of our six sites of Al there, where spin resonance finds it on one.", "In Si₃N₄, in both HSE06 and r²SCAN, a longer search lowered a few sites of defects in place of N by 2 eV or more, as the network rebonded about them, so these formation energies are the least settled."]}}